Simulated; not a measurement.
{"formula": "Ba2TmReO6", "space_group": "Fm-3m", "property": "orbital make-up of the electronic states", "method": {"name": "r²SCAN, with Löwdin's projections of the states", "program": "our DFT code", "known_error": "In our tests on 61 crystals, our DFT code and VASP agreed within 0.05 eV on a centre and 1 point on a share nine times in ten, but another choice of orbitals often changes a share by 10 to 60% of itself, and typically moves a centre by 0.1 eV, or by 0.3 for an early metal's d and 0.7 for a metal's p."}, "notes": ["Our DFT code projects the states on free atoms' orbitals, made orthogonal by Löwdin's method, and our own script averages over energy, so counts and shares are approximate.", "A shell's centre is the mean energy of the middle 80% of its filled states, over all its element's atoms, and its marks are the means around their 10% and 90% points. Its count includes its share of the bonds, so a formally empty shell has one too.", "What a shell has below the lowest energy that is counted, as in the 2s bands of N, O and F, is left out, so its count can be short.", "Energies are from the Fermi level, and states are counted down to −12 eV, or −17 for Ba 5p. A shell may have gaps between its marks, so its centre is a mean and needn't be a level. Weight in a distant band can pull a mark far out, and the centre too.", "Densities of states are of both spins, and are converged to about 5%, except beside narrow peaks and in dips. Those at the Fermi level are averaged over about 0.1 eV, so beside a steep edge they take in its tail.", "The rest of the states lies in shells that aren't named, such as most elements' outer s, or in no orbital, as between the atoms. Most metals' empty p shells aren't projected on, so their neighbours' counts and shares take in part of that weight.", "The empty d shell of Ba is projected on for the shares, and not for the counts.", "The d shells of Ba and Tm are wide enough to take in part of the neighbours' states, so their weight in the filled states and at the Fermi level can be too high.", "These states are calculated without spin–orbit coupling, which would split Ba 5p and Re 5d.", "The remaining notes are on the crystal's structure and ground state.", "Tm is calculated as trivalent, with its 4f electrons held in the core, so their moment and levels are left out. Its PAW file is pslibrary's, regenerated with an added f projector that was set by agreement with VASP.", "Without a U, r²SCAN can turn an insulating oxide or halide with moments into a metal.", "The ground state's values with spin–orbit coupling are our DFT code's without it, plus the changes that VASP finds in r²SCAN, since our DFT code can't add it with our PAW files that hold 4f electrons in the core.", "The magnetic orders were compared without spin–orbit coupling, which is strong on Re, and can change which is lowest.", "r²SCAN can give a metal moments that are too large, or that the real one lacks, and can choose the wrong order."], "caution": "The crystal's structure or ground state is in some doubt; see the notes after the results.", "structure": {"cell": {"a": 8.321}, "sites": [["Ba", "8c", 0.25, 0.25, 0.25], ["Tm", "4a", 0, 0, 0], ["Re", "4b", 0.5, 0.5, 0.5], ["O", "24e", 0.2634, 0, 0]], "relaxed_in": "r²SCAN", "starting_structure": "a calculated one from the Materials Project"}, "values": {"filled_shells": {"Ba 5p": {"electrons_per_atom": 5.9, "centre_eV": -13.04, "lower_mark_eV": -13.3, "upper_mark_eV": -12.1}, "Tm 5d": {"electrons_per_atom": 1.3, "centre_eV": -4.83, "lower_mark_eV": -6.9, "upper_mark_eV": -2.1}, "Re 5d": {"electrons_per_atom": 4.3, "centre_eV": -4.97, "lower_mark_eV": -7.0, "upper_mark_eV": -0.2}, "O 2p": {"electrons_per_atom": 5.0, "centre_eV": -4.4, "lower_mark_eV": -6.6, "upper_mark_eV": -3.0}}, "states_at_the_fermi_level_per_eV_per_atom": 0.4, "mean_states_per_eV_per_atom_in_ranges_from_the_fermi_level": {"−1.5 to 0 eV": 0.13, "−0.3 to 0 eV": 0.38, "0 to 0.3 eV": 0.31, "0 to 1.5 eV": 0.2}, "shares_at_the_fermi_level_percent": {"Re 5d": 57, "O 2p": 35, "Ba 5d": 4, "Tm 5d": 1, "the rest": 3}, "states_at_the_fermi_level_per_eV_per_atom_of_its_element": {"Ba 5d": 0.085, "Tm 5d": 0.047, "Re 5d": 2.26, "O 2p": 0.23}}, "ground_state": {"method": "r²SCAN", "program": "our DFT code", "energy_above_hull_meV_per_atom": 0, "magnetic_order_without_4f_moments": "ferromagnetic", "kind_of_order_is_decided_in_this_method": false}, "notes_on_the_results": {"notes": ["Within 1.5 eV of the Fermi level the density of states, per eV and atom and averaged over about 0.1 eV, is highest (0.43) at −0.05 eV. It stays above half of that from −0.38 to +0.28 eV. Unaveraged, it is under 0.002, as in a gap or a very light band, from about −2.52 to −0.97 eV.", "The remaining notes are on the crystal's structure and ground state.", "The magnetic order is undecided, since the lowest states are too close to rank with confidence.", "The Re ions lie on a symmetry axis and, by a rough count from the net moment, may have their d level partly filled. Uniform strains that split it led to no clearly lower state, but no run started from a Jahn–Teller distortion that alternates from ion to ion. So r²SCAN could have missed a gap that needs such a distortion, or an order of the orbitals or charges.", "Spin–orbit coupling takes the ground state's density of states at the Fermi level from 0.40 to 0.24 per eV per atom."]}, "run_times": {"this_property": ["Our DFT code, r²SCAN single point with density of states, 2 runs (10 atoms, 8×8×8 k-mesh, 14×14×14 k-mesh for the density of states, spin-polarised): 17 to 23 s each on 16 vCPUs (AMD EPYC).", "Of these, the runs added for the analysis of the shells (methods run: r²SCAN) used 4.5 vCPU-minutes.", "Of these, the runs added for the analysis of the Fermi level (methods run: r²SCAN) used 6.1 vCPU-minutes.", "A calculation may also rest on runs that weren't added for it."]}}